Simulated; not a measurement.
{"formula": "Ge(TeO3)2", "space_group": "P2_1/c", "property": "surface energy and band edges", "of": {"face": "(0 1 1)", "termination": "O, with Te at 1.53 Å and O at 1.94 Å beneath it as cut"}, "method": {"name": "r²SCAN on a slab, with HSE06 for the band edges that are marked so", "program": "dft", "known_error": "In our tests on ten faces, ionisation energies were on average 0.4 eV off in HSE06 and 0.8 in r²SCAN, and up to 1.1 and 1.7 too low (MgO), and seven faces' affinities 0.3 and 0.4 eV off on average, and up to 0.9 and 1.2; the surface energy is untested."}, "notes": ["The band edges are the crystal's own, and leave out the face's states in the gap.", "The cut isn't flat, but goes round some atoms.", "The cut breaks 3.7 Ge–O (1.88 Å) bonds per nm², for the two new faces together.", "The slab is bare and stoichiometric. A learned potential (PET-OMat) chose its cut and starting positions, from which r²SCAN relaxed it, with its middle held. A reconstruction may have been missed.", "The values leave out spin–orbit coupling.", "The remaining notes are on the crystal's structure and ground state.", "The gap in r²SCAN is typically 20 to 30% too narrow, by our tests."], "caution": "Some of these results are doubtful; see the notes after them.", "structure": {"cell": {"a": 5.248, "b": 7.131, "c": 8.951, "beta": 124.49}, "sites": [["Ge", "2a", 0, 0, 0], ["Te", "4e", 0.3001, 0.1566, 0.7804], ["O", "4e", 0.1867, 0.0877, 0.2384], ["O", "4e", 0.274, 0.7076, 0.588], ["O", "4e", 0.2884, 0.1475, 0.9888]], "relaxed_in": "r²SCAN", "starting_structure": "a measured one from the Crystallography Open Database", "slab": {"atoms": 72, "thickness_A": 20.5, "surface_cell": {"a": 5.25, "b": 10.26, "gamma": 91.0}}}, "values": {"surface_energy_J_per_m2": 0.56, "ionisation_energy_eV": 7.01, "electron_affinity_eV": 2.53, "ionisation_energy_hse06_eV": 7.61, "electron_affinity_hse06_eV": 2.23, "gap_at_face_eV": 4.04, "filled_surface_states_above_valence_top_eV": 0.26, "empty_surface_states_below_conduction_bottom_eV": 0.18, "tensile_surface_stress_averaged_over_directions_N_per_m": 0.8, "outer_atoms_move_out_from_slab_middle_A": {"O": -1.74}}, "ground_state": {"method": "r²SCAN", "program": "dft", "energy_above_hull_meV_per_atom": 0, "magnetic_order": "none"}, "notes_on_the_results": {"notes": ["Relaxing moves O atoms by up to 2.9 Å, so the values are of a face that has rearranged, and may no longer end as it was cut."]}, "run_times": {"this_property": ["The learned potential PET-OMat, first guess at the structure, which DFT may not use (18 atoms): 13 s on 4 vCPUs (AMD EPYC).", "The learned potential PET-OMat, screening and relaxations of candidate slabs, 3 runs (at most 128 atoms): from 2.3 min (1 face) to 12 min (13 faces) on 16 vCPUs (AMD EPYC), summing to 17 min.", "r²SCAN relaxation in a fixed cell, 8 runs (cell with vacuum): from 80 s (36 atoms, 12 k-points, 7 steps) to 36 min (108 atoms, 8 k-points, 10 steps) on 16 vCPUs, summing to 70 min.", "r²SCAN single point, 11 runs: from 10 s (36 atoms, 32 k-points) to 98 s (108 atoms, 8 k-points, cell with vacuum) on 16 vCPUs, summing to 8.7 min.", "r²SCAN single point, 5 runs: from 12 s (18 atoms, 40 k-points) to 33 s (36 atoms, 6 k-points, cell with vacuum) on 4 vCPUs, summing to 97 s.", "r²SCAN single point with band energies, 4 runs (cell with vacuum): from 3.1 min (72 atoms, 8 k-points, bands at 22 k-points) to 16 min (108 atoms, 8 k-points, bands at 22 k-points) on 16 vCPUs, summing to 27 min.", "r²SCAN single point with band energies, 2 runs (18 atoms, bands at 1 k-point): 7 s (24 k-points) and 8 s (36 k-points) on 4 vCPUs (AMD EPYC).", "HSE06 single point with band energies (18 atoms, 24 k-points, bands at 4 k-points): 51 s on 16 vCPUs (AMD EPYC).", "HSE06 single point, 4 runs (cell with vacuum): from 3.6 min (36 atoms, 6 k-points) to 60 min (54 atoms, 6 k-points) on 16 vCPUs (AMD EPYC), summing to 1.8 h.", "Together these used 61 vCPU-hours.", "These runs were for 4 cuts of its faces together."]}}